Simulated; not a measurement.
{"formula": "LiNb3O8", "space_group": "P2_1/c", "property": "vacancy", "of": {"defect": "O vacancy", "site": ["O", "4e", 0.1479, 0.0667, 0.451], "charge": 0}, "method": {"name": "r²SCAN supercell, relaxed in a fixed cell", "program": "dft", "known_error": "In 25 pure metals the vacancy's energy was 0.3 eV from the measured one on average and up to 1.1 eV off, and O's in twelve oxides 0.8 eV and up to 1.9; no alloy or metallic compound was checked, and of magnetic compounds only two oxides, whose O vacancies were 0.3 and 0.9 eV too high."}, "notes": ["It is in a supercell of 96 atoms that repeats every 9.0 Å.", "In the compound the chemical potential of O is at most its element's, and wherever it is lower, the vacancy costs less by as much.", "Only the neutral defect was calculated, though in a crystal with a gap a charged one may cost less.", "An element's sites are numbered in the order in which the structure lists them.", "The remaining notes are on the crystal's structure and ground state.", "In a wide-gap oxide of Ti, V, Nb, Ta, Mo or W, the gap in r²SCAN is typically 0 to 15% below the measured edge of absorption, by our tests."], "structure": {"cell": {"a": 7.492, "b": 5.025, "c": 15.329, "beta": 107.31}, "sites": [["Li", "4e", 0.2393, 0.2425, 0.0793], ["Nb", "4e", 0.0189, 0.7416, 0.1649], ["Nb", "4e", 0.2516, 0.7452, 0.4258], ["Nb", "4e", 0.4912, 0.2333, 0.3314], ["O", "4e", 0.0003, 0.0625, 0.0986], ["O", "4e", 0.0851, 0.584, 0.7837], ["O", "4e", 0.1479, 0.0667, 0.451], ["O", "4e", 0.2364, 0.5973, 0.155], ["O", "4e", 0.279, 0.0813, 0.8451], ["O", "4e", 0.3527, 0.6031, 0.5395], ["O", "4e", 0.4143, 0.0678, 0.2177], ["O", "4e", 0.4613, 0.578, 0.8994]], "relaxed_in": "r²SCAN", "starting_structure": "a measured one from the Crystallography Open Database"}, "values": {"formation_energy_with_its_atom_put_in_its_element_eV": 5.55, "the_same_with_no_atom_moved_eV": 5.97, "element_as": "O₂ molecules", "change_of_net_moment_muB": 0.0}, "ground_state": {"method": "r²SCAN", "program": "dft", "energy_above_hull_meV_per_atom": 0, "magnetic_order": "none"}, "notes_on_the_results": {"notes": ["Of the sites that DFT relaxed, the cheapest is O3.", "Relaxing moves the nearest atoms: 2 Nb by between 0.03 Å inwards and 0.07 Å outwards; 1 Li by 0.36 Å outwards.", "The crystal's gap in r²SCAN is 3.60 eV, and the vacancy leaves 2.0 electrons in it, about 2.7 eV above the valence band.", "A learned potential (PET-OMat) gave DFT its first guesses, and found no other low minimum by pushing the atoms around this vacancy. From the undistorted crystal, DFT reached the same energy. Also relaxed: O1 from the undistorted crystal, 0.06 eV higher (its largest move is Li's 0.36 Å and its highest filled level lies about 2.8 eV above the valence band); O1 from its first guess, 0.26 eV higher (its largest move is Li's 0.46 Å, its shortest new contact is Li–Nb at 3.40 Å and its highest filled level lies about 3.4 eV above the valence band); O7, 0.35 eV higher (its largest move is Nb's 0.46 Å and its highest filled level lies about 3.4 eV above the valence band); O8 from its first guess, 0.39 eV higher; O8 from the undistorted crystal, 0.43 eV higher; O4 from a pushed guess, 0.55 eV higher; O2 from the undistorted crystal, 0.63 eV higher; O5 from its first guess, 0.71 eV higher; O2 from its first guess, 0.73 eV higher; O6, 0.74 eV higher; O5 from the undistorted crystal, 0.75 eV higher; O4 from its first guess, 0.81 eV higher."]}, "run_times": {"this_property": ["The learned potential PET-OMat, relaxations of a supercell with a vacancy (95 atoms, 8 defect positions): 3.0 min on 16 vCPUs (Intel Xeon).", "r²SCAN relaxation in a fixed cell, 24 runs (9 k-points): from 69 s (95 atoms, 7 steps) to 4.6 min (95 atoms, spin-polarised, 11 steps) on 16 vCPUs, summing to 50 min.", "r²SCAN single point, 59 runs: from 13 s (48 atoms, 36 k-points) to 3.3 min (95 atoms, 9 k-points, spin-polarised) on 16 vCPUs, summing to 83 min.", "r²SCAN single point (48 atoms, 18 k-points): 31 s on 4 vCPUs (AMD EPYC).", "Together these used 36 vCPU-hours.", "Its runs, timed or not, include those on the perfect crystal, but not any shared ones behind its element's energy."]}}